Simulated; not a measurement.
{"formula": "ScTiRu2", "space_group": "Fm-3m", "property": "surface energy and work function", "of": {"face": "(1 1 0)", "termination": "ScTiRu2, with ScTiRu2 at 2.21 Å beneath it as cut"}, "method": {"name": "r²SCAN on a slab", "program": "dft", "known_error": "In our r²SCAN tests, work functions were 0.2 eV too low on average and up to 0.7 (37 faces of 16 crystals), and five elements' mean surface energies within 21% of measurement; compounds' are untested."}, "notes": ["The surface stress is rough: in our test on one face of a metal, it went from 0.8 to 1.9 N/m with the mesh and the thickness.", "The cut breaks 14.5 Ru–Ru (3.12 Å), 14.5 Sc–Ru (2.71 Å), 14.5 Sc–Ti (3.12 Å) and 14.5 Ti–Ru (2.71 Å) bonds per nm², for the two new faces together.", "The slab is bare and stoichiometric. A learned potential (PET-OMat) chose its cut and starting positions, from which r²SCAN relaxed it. A reconstruction may have been missed, and no other thickness was tried."], "values": {"surface_energy_J_per_m2": 2.35, "work_function_eV": 4.19, "tensile_surface_stress_averaged_over_directions_N_per_m": 2.3, "outer_atoms_move_out_from_slab_middle_A": {"Ru": -0.09, "Sc": 0.17, "Ti": -0.22}}, "structure": {"cell": {"a": 6.248}, "sites": [["Sc", "4a", 0, 0, 0], ["Ti", "4b", 0.5, 0.5, 0.5], ["Ru", "8c", 0.25, 0.25, 0.25]], "relaxed_in": "r²SCAN", "starting_structure": "a calculated one from the Materials Project", "slab": {"atoms": 28, "thickness_A": 15.5, "surface_cell": {"a": 4.42, "b": 6.25, "gamma": 90.0}}}, "ground_state": {"method": "r²SCAN", "program": "dft", "energy_above_hull_meV_per_atom": 23, "magnetic_order": "none"}, "notes_on_the_results": {"notes": ["The remaining notes are on the crystal's structure and ground state.", "The crystal lies 23 meV per atom above another structure of this formula, one from OQMD in space group P4/mmm."]}, "run_times": {"this_property": ["The learned potential PET-OMat, first guess at the structure, which DFT may not use (4 atoms): 11 s on 4 vCPUs (Intel Xeon).", "The learned potential PET-OMat, screening and relaxations of candidate slabs, 3 runs (at most 112 atoms): from 20 s (1 face) to 49 s (8 faces) on 16 vCPUs, summing to 91 s.", "r²SCAN relaxation in a fixed cell (28 atoms, 54 k-points, cell with vacuum, 5 steps): 97 s on 4 vCPUs (Intel Xeon 6975P-C).", "r²SCAN relaxation in a fixed cell, 5 runs (cell with vacuum): from 12 s (16 atoms, 81 k-points, 4 steps) to 84 s (32 atoms, 45 k-points, 7 steps) on 16 vCPUs (Intel Xeon), summing to 4.5 min.", "r²SCAN single point, 7 runs: from 36 s (4 atoms, 3,510 k-points) to 6.6 min (32 atoms, 104 k-points, cell with vacuum) on 4 vCPUs, summing to 13 min.", "r²SCAN single point, 4 runs (cell with vacuum): from 26 s (16 atoms, 169 k-points) to 57 s (32 atoms, 104 k-points) on 16 vCPUs, summing to 2.9 min.", "Together these used 3.3 vCPU-hours.", "These runs were for 6 cuts of its faces together."]}}